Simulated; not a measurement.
{"formula": "C11H8F7N2O3PS", "space_group": "Pc", "property": "electric field gradients and quadrupole couplings", "method": {"name": "r²SCAN+rVV10", "program": "dft", "known_error": "In our tests on 74 crystals, 83 quadrupole couplings of various elements lay typically 10% from the measured ones, and within 25% four times in five, though small ones can be far off."}, "notes": ["The gradients are for atoms at rest. Vzz is the tensor's principal value of largest size. A coupling is the size of eQVzz/h, for the isotope's tabulated quadrupole moment Q (Stone, IAEA, INDC(NDS)-0833, 2021). A site's number counts its element's sites in the structure's order.", "Our tests had no ²H, and no ¹⁴N in a molecule. Where water or a CH₃, NH₃ or NH₄ group turns, a measured coupling is an average, and can be far smaller.", "The remaining notes are on the crystal's structure and ground state.", "In a crystal of molecules, the gap in r²SCAN+rVV10 was typically 35 to 45% narrower than by G₀W₀ in our tests."], "values": {"sites": {"C1": {"Vzz_1e21_V_per_m2": 2.88, "asymmetry": 0.52}, "C2": {"Vzz_1e21_V_per_m2": -2.27, "asymmetry": 0.48}, "C3": {"Vzz_1e21_V_per_m2": -3.75, "asymmetry": 0.49}, "C4": {"Vzz_1e21_V_per_m2": 3.11, "asymmetry": 0.3}, "C5": {"Vzz_1e21_V_per_m2": -4.08, "asymmetry": 0.49}, "C6": {"Vzz_1e21_V_per_m2": 4.9, "asymmetry": 0.15}, "C7": {"Vzz_1e21_V_per_m2": 3.2, "asymmetry": 0.24}, "C8": {"Vzz_1e21_V_per_m2": -4.11, "asymmetry": 0.01}, "C9": {"Vzz_1e21_V_per_m2": 3.35, "asymmetry": 0.18}, "C10": {"Vzz_1e21_V_per_m2": -3.71, "asymmetry": 0.71}, "C11": {"Vzz_1e21_V_per_m2": 4.38, "asymmetry": 0.15}, "H1": {"Vzz_1e21_V_per_m2": 2.69, "asymmetry": 0.09, "isotope": "2H", "quadrupole_coupling_size_MHz": 0.186, "highest_NQR_line_MHz": 0.144}, "H2": {"Vzz_1e21_V_per_m2": 2.81, "asymmetry": 0.06, "isotope": "2H", "quadrupole_coupling_size_MHz": 0.194, "highest_NQR_line_MHz": 0.148}, "H3": {"Vzz_1e21_V_per_m2": 2.66, "asymmetry": 0.11, "isotope": "2H", "quadrupole_coupling_size_MHz": 0.184, "highest_NQR_line_MHz": 0.143}, "H4": {"Vzz_1e21_V_per_m2": 2.82, "asymmetry": 0.03, "isotope": "2H", "quadrupole_coupling_size_MHz": 0.195, "highest_NQR_line_MHz": 0.148}, "H5": {"Vzz_1e21_V_per_m2": 2.82, "asymmetry": 0.05, "isotope": "2H", "quadrupole_coupling_size_MHz": 0.195, "highest_NQR_line_MHz": 0.148}, "H6": {"Vzz_1e21_V_per_m2": 2.9, "asymmetry": 0.06, "isotope": "2H", "quadrupole_coupling_size_MHz": 0.201, "highest_NQR_line_MHz": 0.153}, "H7": {"Vzz_1e21_V_per_m2": 2.73, "asymmetry": 0.07, "isotope": "2H", "quadrupole_coupling_size_MHz": 0.189, "highest_NQR_line_MHz": 0.145}, "H8": {"Vzz_1e21_V_per_m2": 2.8, "asymmetry": 0.03, "isotope": "2H", "quadrupole_coupling_size_MHz": 0.194, "highest_NQR_line_MHz": 0.147}, "P": {"Vzz_1e21_V_per_m2": -5.41, "asymmetry": 0.1}, "O1": {"Vzz_1e21_V_per_m2": 11.7, "asymmetry": 0.32, "isotope": "17O", "quadrupole_coupling_size_MHz": 7.24, "highest_NQR_line_MHz": 2.13}, "O2": {"Vzz_1e21_V_per_m2": 11.5, "asymmetry": 0.3, "isotope": "17O", "quadrupole_coupling_size_MHz": 7.12, "highest_NQR_line_MHz": 2.1}, "O3": {"Vzz_1e21_V_per_m2": 11.4, "asymmetry": 0.33, "isotope": "17O", "quadrupole_coupling_size_MHz": 7.09, "highest_NQR_line_MHz": 2.08}, "N1": {"Vzz_1e21_V_per_m2": -3.09, "asymmetry": 0.46, "Vzz_axis": "at 88° to its shortest bond (to C)", "isotope": "14N", "quadrupole_coupling_size_MHz": 1.53, "highest_NQR_line_MHz": 1.32}, "N2": {"Vzz_1e21_V_per_m2": 2.72, "asymmetry": 0.57, "Vzz_axis": "at 26° to its shortest bond (to C)", "isotope": "14N", "quadrupole_coupling_size_MHz": 1.35, "highest_NQR_line_MHz": 1.2}, "S": {"Vzz_1e21_V_per_m2": 2.9, "asymmetry": 0.21, "isotope": "33S", "quadrupole_coupling_size_MHz": 4.86, "highest_NQR_line_MHz": 2.45}, "F1": {"Vzz_1e21_V_per_m2": 18.1, "asymmetry": 0.03}, "F2": {"Vzz_1e21_V_per_m2": 27.0, "asymmetry": 0.02}, "F3": {"Vzz_1e21_V_per_m2": 27.1, "asymmetry": 0.01}, "F4": {"Vzz_1e21_V_per_m2": 27.1, "asymmetry": 0.01}, "F5": {"Vzz_1e21_V_per_m2": 18.7, "asymmetry": 0.11}, "F6": {"Vzz_1e21_V_per_m2": 18.1, "asymmetry": 0.05}, "F7": {"Vzz_1e21_V_per_m2": 18.2, "asymmetry": 0.05}}}, "structure": {"cell": {"a": 8.552, "b": 7.713, "c": 11.219, "beta": 113.69}, "sites": [["C", "2a", 0, 0.0118, 0], ["C", "2a", 0.0019, 0.1647, 0.9369], ["C", "2a", 0.0915, 0.4448, 0.9126], ["C", "2a", 0.1996, 0.4156, 0.4557], ["C", "2a", 0.2367, 0.3017, 0.1156], ["C", "2a", 0.3309, 0.4196, 0.5792], ["C", "2a", 0.3477, 0.4389, 0.1601], ["C", "2a", 0.5096, 0.1809, 0.9121], ["C", "2a", 0.7831, 0.0871, 0.2976], ["C", "2a", 0.7919, 0.0701, 0.7418], ["C", "2a", 0.8859, 0.1152, 0.4278], ["H", "2a", 0.0836, -0.0096, 0.101], ["H", "2a", 0.1827, 0.3062, 0.3915], ["H", "2a", 0.2437, 0.1875, 0.1733], ["H", "2a", 0.4187, 0.3119, 0.6101], ["H", "2a", 0.447, 0.4313, 0.2574], ["H", "2a", 0.6935, 0.1838, 0.2398], ["H", "2a", 0.7117, 0.1028, 0.6422], ["H", "2a", 0.8775, 0.2361, 0.4738], ["P", "2a", 0.9151, 0.42, 0.7508], ["O", "2a", 0.2273, -0.0022, 0.3167], ["O", "2a", 0.3924, -0.0012, 0.5525], ["O", "2a", 0.4979, 0.1562, 0.4101], ["N", "2a", 0.1133, 0.3071, 0.9931], ["N", "2a", 0.8985, 0.1943, 0.8126], ["S", "2a", 0.3939, 0.0156, 0.424], ["F", "2a", 0.0455, 0.341, 0.6924], ["F", "2a", 0.4284, 0.3247, 0.9225], ["F", "2a", 0.5242, 0.1869, 0.7982], ["F", "2a", 0.6674, 0.1845, 0.0069], ["F", "2a", 0.7584, 0.3774, 0.6175], ["F", "2a", 0.7817, 0.486, 0.8117], ["F", "2a", 0.9377, 0.3888, 0.2056]], "relaxed_in": "r²SCAN+rVV10", "starting_structure": "a measured one from the Crystallography Open Database"}, "ground_state": {"method": "r²SCAN+rVV10", "program": "dft", "energy_above_hull_meV_per_atom": 275, "magnetic_order": "none"}, "notes_on_the_results": {"notes": ["By Löwdin's projections, N1's p orbital along the axis of Vzz holds 1.39 electrons, and the two across it 1.20 each on average; N2's p orbital along the axis of Vzz holds 1.19 electrons, and the two across it 1.37 each on average. These counts move charge from anions to cations, so they compare only between sites with like neighbours, and to about 0.03 electron. In our tests an imbalance of under 0.2 electron followed the gradient poorly.", "The remaining notes are on the crystal's structure and ground state.", "Its volume ends 5% smaller than in the measured structure from which it began. The calculation leaves out thermal and zero-point expansion."]}, "run_times": {"this_property": ["r²SCAN+rVV10 single point with electric field gradients (66 atoms, 72 k-points): 56 s on 16 vCPUs (Intel Xeon).", "r²SCAN+rVV10 single point (66 atoms, 72 k-points): 1.7 min on 16 vCPUs (Intel Xeon).", "Together these used 42 vCPU-minutes."]}}